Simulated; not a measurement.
{"formula": "PtGeTe", "space_group": "P2_13", "property": "spin–orbit splittings at the band edges", "method": {"name": "r²SCAN with spin–orbit coupling", "program": "dft", "known_error": "In our tests on 11 semiconductors with no atom heavier than tellurium, r²SCAN's split-off energies were typically 5% under the measured ones (in Carrier and Wei, arXiv:cond-mat/0403409), while its gaps are usually too narrow, and its spin splittings have had only one test against measurement (Sakano et al., arXiv:1205.3005)."}, "notes": ["The bands, and so the gap, were made self-consistent with spin–orbit coupling, with no atom moved.", "Coordinates of k are in the reciprocal axes of the conventional cell."], "caution": "The crystal's structure or ground state is in some doubt; see the notes after the results.", "values": {"r²SCAN_gap_without_the_coupling_eV": 0.37, "r²SCAN_gap_with_the_coupling_eV": 0.38, "valence_top_at": "near k = (0.36, 0, 0.34)", "conduction_bottom_at": "near k = (0.08, 0, 0)", "valence_spin_splitting_meV": 28, "conduction_spin_splitting_meV": 60}, "structure": {"cell": {"a": 6.296}, "sites": [["Pt", "4a", 0.0145, 0.0145, 0.0145], ["Ge", "4a", 0.6214, 0.6214, 0.6214], ["Te", "4a", 0.3768, 0.3768, 0.3768]], "relaxed_in": "r²SCAN", "starting_structure": "a calculated one from the Materials Project"}, "ground_state": {"method": "r²SCAN", "program": "dft", "energy_above_hull_meV_per_atom": 29, "magnetic_order": "none"}, "notes_on_the_results": {"notes": ["Without the coupling, neither edge is a threefold level that lies clear of the other bands, so no split-off energy is given.", "Spins at the valence edge: the band's two branches lie 28 meV apart. The edge is a valley away from the k-points at which time reversal makes them meet, so it has no linear coefficient.", "Spins at the conduction edge: the next level's spin isn't opposed to the edge's. The edge and the nearest level with an opposed spin lie 60 meV apart. The edge lies 0.083 Å⁻¹ from Γ, where time reversal makes them meet, and 17 meV lower than the band there. At Γ the level is fourfold, or nearly, so no one linear coefficient describes it. In the directions that were tried, a step of 0.004 Å⁻¹ parts the two levels nearest the gap as an α of up to 0.21 eV Å would, which doesn't count.", "The remaining notes are on the crystal's structure and ground state.", "The crystal lies 29 meV per atom above another structure of this formula, one built by analogy with a form of PtSiTe, in space group Pbca.", "Without spin–orbit coupling, a narrow gap in r²SCAN of a compound of Sb, Te, Hg or Tl can be too wide as well as too narrow."]}, "run_times": {"this_property": ["r²SCAN+SOC single point with band energies (12 atoms, 54 k-points, with a search for the band edges over many further k-points): 56 s on 16 vCPUs (Intel Xeon)."]}}